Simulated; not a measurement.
{"formula": "AgBiP2Se6", "space_group": "R-3", "property": "the band gap in LAK, TASK, mTASK or HLE17, semilocal stand-ins for a hybrid", "method": {"name": "a meta-GGA made for gaps, starting from the crystal as relaxed in r²SCAN+rVV10", "program": "VASP 6.6.1", "settings": {"functional": "TASK"}, "run_in": "TASK", "in_general": "Each meta-GGA is self-consistent on the ground state's structure and magnetic order, without spin–orbit coupling. Against measured gaps, our mean signed errors for s–p semiconductors and for insulators over 4.5 eV were: TASK +0.1 and −0.5 eV, mTASK +0.4 and +0.5, LAK −0.2 and −2.4, HLE17 −0.3 and −1.7, and r²SCAN −0.6 and −2.5. All were low for oxides with empty d shells, and TASK averaged −0.7 in oxides and fluorides. VASP gives the levels, and our own scripts find the band edges. Any check in GPAW calls Libxc through a wrapper of our own for LAK and HLE17, and makes some of its PAW files afresh.", "caveats": ["With Tl, Pb or Bi, TASK's gaps lay 0.9 eV over the measured ones on average in our 15 tests, partly for want of spin–orbit coupling."]}, "notes": ["With Tl, Pb or Bi, TASK's gaps lay 0.9 eV over the measured ones on average in our 15 tests, partly for want of spin–orbit coupling."], "values": {"band_gap_in_TASK_in_eV": 2.26, "excess_of_the_least_direct_gap_over_the_band_gap_in_TASK_in_eV": 0.05}, "structure": {"cell": {"a": 6.665, "c": 40.044}, "sites": [["Ag", "6c", 0, 0, 0.0932], ["Bi", "6c", 0, 0, 0.4125], ["P", "6c", 0, 0, 0.2223], ["P", "6c", 0, 0, 0.2789], ["Se", "18f", 0.0009, 0.3746, 0.6274], ["Se", "18f", 0.0113, 0.6475, 0.8716]], "relaxed_in": "r²SCAN+rVV10", "starting_structure": "a measured one from the Crystallography Open Database"}, "notes_on_the_results": {"notes": ["Band gap in TASK, by VASP, on the structure that r²SCAN+rVV10 gave: 2.26 eV, indirect, from a point near k = (0.03, 0.13, 0) to a point near k = (0.33, 0.33, 0). The least direct gap is 2.32 eV, at Γ. Here k is in the reciprocal axes of the conventional cell.", "Band gap in r²SCAN+rVV10 itself, by our DFT code in the ground state: 1.64 eV, indirect, from a point near k = (0.03, 0.13, 0) to Γ."]}, "run_times": {"this_calculation": ["VASP, TASK ground state and band-edge search (20 atoms, 25 k-points): 15 min on 16 vCPUs (AMD EPYC)."]}}